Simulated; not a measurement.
{"formula": "Nb2RhPd6", "space_group": "C2/m", "property": "optical response and colour of a metal", "method": {"name": "r²SCAN", "program": "dft", "known_error": "In our tests on 21 metals, its reflectance near 633 nm missed the measured one by 4 percentage points in the median, but by 19 to 28 in copper, TiN and AuAl₂, and in an earlier test by 38 in VN."}, "notes": ["The spectrum is that of independent particles, without local fields or spin–orbit coupling. The free electrons' damping isn't calculated, but taken as 0.1 eV. The transitions between bands are smeared by 0.1 eV, and their lifetimes, which would smooth peaks and dips, are left out.", "A reflectance is a flat surface's at normal incidence, and the colour is that of its mirror reflection in daylight. They and ε are means over polarisations. The film is free-standing and has that mean ε, and the sunlight is AM1.5G. The sphere is far smaller than the wavelength, and a value for a range is a mean over photon energy. The dip is the lowest clear local minimum from 390 to 750 nm, and its place is only rough.", "The lowest plasmon is taken as the first energy at which ε₁ rises through zero with an ε₂ under 2, or under 5 if that zero is sharp. The strongest peak of energy loss can lie far higher. Over 8 eV ε₁ often grazes zero, so the plasmon can be many eV wide, and another zero could have counted. Its energy hasn't been tested against measurement."], "structure": {"cell": {"a": 11.984, "b": 3.851, "c": 6.267, "beta": 108.63}, "sites": [["Nb", "4i", 0.442, 0, 0.6866], ["Rh", "2a", 0, 0, 0], ["Pd", "4i", 0.1049, 0, 0.6627], ["Pd", "4i", 0.22, 0, 0.3361], ["Pd", "4i", 0.3346, 0, 0.9997]], "relaxed_in": "r²SCAN", "starting_structure": "a calculated one from the Alexandria database"}, "values": {"unscreened_plasma_energy_of_free_electrons_eV": 3.33, "least_unscreened_plasma_energy_over_polarisations_eV": 2.92, "polarisation_of_plasmon_and_onset": "in the direction in which the crystal conducts best", "lowest_plasmon_eV": 9.54, "interband_onset_eV": null, "reflectance_percent": {"450 nm": 60, "550 nm": 60, "633 nm": 59, "650 nm": 59}, "permittivity_at_633_nm": {"ε1": 4.2, "ε2": 31}, "dip_in_reflectance": {"wavelength_nm": 660, "reflectance_percent": 59}, "interband_ε2": {"0.5 eV": 86, "0.75 eV": 55, "1 eV": 47, "1.25 eV": 44, "1.5 eV": 38, "2 eV": 31, "3 eV": 25, "5 eV": 7.5}, "colour_CIELAB": {"L*": 82, "a*": 0, "b*": -1, "C*": 1}, "sunlight_absorbed_by_an_opaque_piece_percent": 37, "daylight_through_a_10_nm_film_percent": 13, "width_of_hyperbolic_range_eV": 0.0, "absorption_of_a_small_sphere_in_water_um2_per_um3": {"400 to 700 nm": 9.0, "700 to 1350 nm": 3.5}, "mean_interband_ε2_from_800_to_2500_nm": 51}, "ground_state": {"method": "r²SCAN", "program": "dft", "energy_above_hull_meV_per_atom": 54, "magnetic_order": "none"}, "notes_on_the_results": {"notes": ["The free electrons' plasma energy is 3.33 eV (3.5 at 16° from a, 3.5 along b and 2.9 at 35° from c). The plasmon is given for light polarised in the direction in which the crystal conducts best. That polarisation's ε₁ first rises through zero at 0.90 eV, but with an ε₂ of 53 that is too damped to count as a plasmon. The lowest zero that is sharp, or has little loss, is the plasmon at 9.54 eV.", "For light polarised in the direction in which the crystal conducts best, the ε₂ of the transitions between bands is already over 1 at 0.3 eV, the lowest energy that is looked at, so no onset is given. A clear window, in which it stays under 1 just above the plasmon, is looked for only where the plasmon lies under 5 eV.", "At 633 nm, by axis, ε is −3.8 + 29i at 35° from a, 7.1 + 32i along b and 9.3 + 31i at 53° from c. Depending on the polarisation, the reflectance runs from 57 to 61%, a contrast of 4 points.", "The absorption of a small sphere of it in water has no strong, clear peak between 0.5 and 5 eV, but rises to 62 μm² per μm³ by 5 eV. The sphere's plasmon needs ε₁ near −3.5 and a small ε₂.", "From 1.11 eV to 2.81 eV, ε₁ is negative for one polarisation and positive for another, and that is the widest of several such stretches. But to count as hyperbolic it has to be larger in size than ε₂ in both, and no such range is 0.05 eV wide. Within that stretch it comes nearest at 2.47 eV, where ε is −5.8 + 28i along c and 6.4 + 31i perpendicular to the bc plane."]}, "run_times": {"this_property": ["r²SCAN single point with independent-particle optics (9 atoms, 525 k-points, 164 bands, k·p interpolation between the k-points): 83 s on 16 vCPUs (Intel Xeon)."]}}